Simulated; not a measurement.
{"material": "amorphous Si₃₇Y₃₄Hf₂₉ oxide", "nominal_atomic_percent": {"Hf": 10.25, "O": 64.66, "Si": 13.07, "Y": 12.01}, "how_its_cells_were_made": "The learned potential PET-MAD-S 1.6 cooled 6 melts of about 100 atoms (starting temperature 4400 to 4500 K) at 96 to 99 K/ps, with its pressure corrected to DFT's, to 45% of their starting temperature, and then to 300 K in a few ps. VASP, in r²SCAN+rVV10 without spin, then relaxed each glass's atoms and volume at 0 K. Springs kept the hot anions from pairing. So fast a quench leaves more disorder than a real glass has, and the composition may really crystallise or unmix.", "cells": 6, "density": {"method": "The volume that VASP's r²SCAN+rVV10 gave after the learned potential's quench.", "known_error": "It was 4% from the measured density (root mean square) in 45 oxide glasses and dense films.", "g_per_cm3": 5.36}, "thermal_conductivity": {"method": "Calculated by the harmonic theory of Allen and Feldman, in r²SCAN+rVV10 without spin, by our plane-wave PAW DFT code. That relaxed each cell's atoms again at its volume, to 0.003 eV/Å, and found its force constants by perturbation theory, at 500 eV and Γ. They were interpolated to 4×4×4 wavevectors, with the long-ranged forces of the Born charges. A mode's diffusivity sums its couplings to the others by the heat flux, and we gave that sum's delta function a Gaussian's standard deviation of 1.2 meV, which is four spacings of the lower half of the modes. The modes have Bose–Einstein statistics, and the structure is frozen at every temperature. Anharmonicity, the long free paths of sound waves, any electrons' heat and a film's interfaces are left out.", "known_error": "It usually reads low, and it failed its check on films. For about 55 bulk oxide glasses at room temperature, it gave a median 0.8 of the measured value, and 0.65 to 1.1 for eight in ten. About a quarter of those were measured as diffusivities, which we multiplied by our own heat capacities. For 19 oxide and nitride films the median was 0.8 too, but that range was 0.5 to 1.6, and it predicted the changes between one laboratory's films no better than assuming none. In–Zn and In–Ga–Zn oxides read 0.45 to 0.75, and no oxide of Hf or Zr could be checked. Other temperatures are nearly unchecked, and the cold values can be much lower still, as Si₃N₄'s was at 100 K.", "numerical_tests": "In tests on three to fourteen oxide cells each, other k-points, a higher cutoff or HSE06 moved the value at 300 K by under 2%. Twice the atoms moved Al₂O₃'s by 2%, and SiO₂'s by −1 ± 8%. VASP's force constants, with our own sum, agreed within 3% in two cells.", "cautions": ["Some of these results are doubtful; see the notes after them."], "at_300_k_w_per_m_k": 0.693, "its_standard_error_over_the_cells": 0.009, "by_cell_at_300_k_w_per_m_k": {"1": 0.703, "2": 0.722, "3": 0.66, "4": 0.693, "5": 0.704, "6": 0.677}, "thermal_diffusivity_at_300_k_mm2_per_s": 0.316, "by_temperature_w_per_m_k": {"100 K": 0.38, "150 K": 0.503, "200 K": 0.589, "250 K": 0.649, "300 K": 0.693, "400 K": 0.751, "500 K": 0.785, "600 K": 0.806}, "notes_on_the_results": {"cautions": ["In cells 1, 2 and 3, some interpolated modes away from Γ are imaginary, and are left out."]}}, "minimum_thermal_conductivity": {"method": "Cahill and Pohl's formula, for comparison, with the speeds of sound from Voigt's averages of VASP's r²SCAN+rVV10 elastic constants. For those a learned potential proposed how the ions follow a strain.", "known_error": "For about 75 oxides and nitrides, the value at 300 K was a median 1.0 times the measured one, and 0.7 to 1.6 for eight in ten. Such cells' Young's moduli average about a fifth under the measured ones, so the speeds are probably a tenth low.", "longitudinal_and_transverse_speeds_km_per_s": [4.85, 2.58], "at_300_k_w_per_m_k": 0.89, "at_high_temperature_w_per_m_k": 0.99}, "thermodynamics": {"method": "Our harmonic sums over the same r²SCAN+rVV10 modes of our DFT code, at constant volume.", "known_error": "They weren't checked against measurements. They leave out anharmonicity, expansion, the glass transition and the configurational entropy.", "heat_capacity_j_per_g_k": {"100 K": 0.17, "150 K": 0.254, "200 K": 0.319, "250 K": 0.37, "300 K": 0.409, "400 K": 0.463, "500 K": 0.497, "600 K": 0.519}, "vibrational_entropy_at_300_k_j_per_k_and_mole_of_atoms": 18.6, "zero_point_energy_mev_per_atom": 79.0}, "vibrations": {"method": "Our sums over the same harmonic r²SCAN+rVV10 modes and Allen–Feldman diffusivities of our DFT code, with the cells pooled. A participation ratio is 1 where all atoms share a mode's energy equally.", "known_error": "They weren't checked against measurements. In four cells of various glasses, VASP's wavenumbers agreed within about 5 cm⁻¹ (root mean square). So small a cell describes the lowest band poorly, and overstates a localised mode's participation ratio.", "columns": ["per cent of the modes", "their mean diffusivity in mm²/s", "per cent of the conductivity at 300 K", "their mean participation ratio at Γ", "per cent of the infrared intensity at Γ, by the Born charges of every cell"], "by_wavenumber_per_cm": {"0 to 100": [8.6, 0.618, 23.5, 0.23, 0.9], "100 to 200": [17.5, 0.393, 29.5, 0.33, 4.9], "200 to 300": [16.4, 0.285, 18.7, 0.39, 10.7], "300 to 400": [12.3, 0.218, 9.6, 0.34, 11.7], "400 to 500": [11.9, 0.217, 7.9, 0.31, 14.1], "500 to 600": [10.0, 0.233, 6.1, 0.28, 12.7], "600 to 700": [4.9, 0.214, 2.3, 0.18, 6.0], "700 to 800": [3.4, 0.086, 0.5, 0.1, 4.1], "800 to 900": [4.6, 0.087, 0.5, 0.09, 9.9], "900 to 1000": [6.0, 0.143, 0.8, 0.13, 13.6], "1000 to 1100": [3.6, 0.193, 0.5, 0.09, 9.4], "1100 to 1200": [0.9, 0.098, 0.1, 0.04, 1.8]}}, "dielectric_response": {"method": "Perturbation theory in r²SCAN+rVV10 by our DFT code, on a shifted 2×2×2 mesh, with the ions' part from the harmonic modes at Γ. One soft mode can dominate that part in a cell, so these are medians over every cell.", "known_error": "These weren't themselves checked against measurements. In 356 oxide cells both constants were a median 2% above those of a method in VASP, whose static constant erred by about 25% against measured oxides. That one was 1.6 to 1.8 times too high for five of nine films with much La or Zr, and only 0.4 to 0.6 of the four highest measured constants, those of Nb₂O₅, SrTa₂O₆, LaLuO₃ and a bismuth borate.", "electronic_dielectric_constant": 3.36, "static_dielectric_constant": 13.5, "mean_born_charges_e": {"Hf": 4.64, "O": -2.1, "Si": 3.25, "Y": 3.79}}, "run_times": ["r²SCAN+rVV10 relaxation, perturbation theory with a field and Allen–Feldman sums in our DFT code, 6 runs (99 to 102 atoms): 496 to 1,065 s each on 16 vCPUs (AMD EPYC)."]}